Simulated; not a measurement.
{"formula": "HoTe", "space_group": "Fm-3m", "property": "pair of antisites", "of": {"defect": "Ho and Te on each other's sites", "charge": 0}, "method": {"name": "r²SCAN+rVV10 supercell, relaxed in a fixed cell", "program": "our DFT code", "known_error": "It wasn't checked against measurement; in our tests larger cells changed it by up to 0.52 eV, and may change it by more where the two atoms aren't neighbours or leave their sites."}, "notes": ["The values leave out spin–orbit coupling.", "The remaining notes are on the crystal's structure and ground state.", "A real form can lie above another if it is made at high pressure or temperature. DFT can also misrank two forms, as r²SCAN puts rutile above anatase, and hcp Co above bcc.", "Ho is calculated as trivalent, with its 4f electrons held in the core, so their moment and levels are left out. Its PAW file is pslibrary's, regenerated with an added f projector that was set by agreement with VASP.", "The ground state's values with spin–orbit coupling are our DFT code's without it, plus the changes that VASP finds in r²SCAN, since our DFT code can't add it with our PAW files that hold 4f electrons in the core."], "caution": "The crystal's structure or ground state is in some doubt; see the notes after the results.", "structure": {"cell": {"a": 6.078}, "sites": [["Ho", "4a", 0, 0, 0], ["Te", "4b", 0.5, 0.5, 0.5]], "relaxed_in": "r²SCAN+rVV10", "starting_structure": "a measured one from the Crystallography Open Database"}, "values": {"energy_to_exchange_two_nearby_atoms_eV": null}, "ground_state": {"method": "r²SCAN+rVV10", "program": "our DFT code", "energy_above_hull_meV_per_atom": 41, "magnetic_order_without_4f_moments": "none"}, "notes_on_the_results": {"notes": ["Its energy isn't settled. Of the 22 atoms over 5.3 Å away, it moves 2 by more than the 0.5 Å that is allowed. The largest such move is Ho's 0.83 Å, so the supercell may be too small for it, or the crystal unstable. It seems to shift the Fermi level of so small a supercell, which can make its energy far too high. In a supercell of 54 atoms that repeats every 12.9 Å, the calculation gave 5.62 eV for the exchange of Ho–Te (5.26 Å). A lone swap's energy in this crystal may be very different, so nothing here counts as a value. A learned potential (PET-OMat) gave DFT its first guess. Ho–Te (3.04 Å) doesn't count, since on relaxing one of the two atoms goes back to its own site.", "The remaining notes are on the crystal's structure and ground state.", "The crystal lies 41 meV per atom above another structure of this formula, one from OQMD in space group P6_3/mmc."]}, "run_times": {"this_property": ["The learned potential PET-OMat, relaxations of a supercell with an antisite pair, 2 runs (54 atoms, 1 defect position): 27 to 39 s each on 16 vCPUs (AMD EPYC).", "Our DFT code, r²SCAN+rVV10 relaxation in a fixed cell, 4 runs (54 atoms, 16 k-points): from 51 s to 4.2 min (both of those: 7 steps) on 16 vCPUs, summing to 9.1 min.", "Our DFT code, r²SCAN+rVV10 single point, 2 runs (2 atoms): 4 s (432 k-points) and 7 s (15×15×15 k-mesh) on 4 vCPUs (AMD EPYC).", "Our DFT code, r²SCAN+rVV10 single point, 2 runs (54 atoms, 5×5×5 k-mesh): 1.8 to 4.6 min each on 16 vCPUs (AMD EPYC).", "Together these used 4.4 vCPU-hours.", "Its runs, timed or not, include those on the perfect crystal."]}}